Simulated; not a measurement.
{"formula": "InGa5", "space_group": "Cmmm", "property": "relaxed structure and formation energy", "method": {"name": "r²SCAN", "program": "dft", "known_error": "On alloys and other crystals with few anions or none in our tests, it missed measured formation enthalpies by 0.05 eV per atom and volumes by 1.5% on average. Its competing phases and elements may have used any of our builds. Put on one zero, their energies agreed within 0.13 meV per atom in nine of ten, but about one magnetic run in fifty ended in another state."}, "notes": ["A learned potential took the relaxation's first steps, and DFT finished it. No distortion of lower symmetry was looked for, except any that an order of spins or orbitals brings, so the crystal may be unstable against one.", "The hull is built from a list of measured and predicted phases of these elements, in the same method. Most of those were relaxed by a learned potential and then loosely by DFT, which in a few left the potential's cell as it was.", "The states at the Fermi level are averaged over about 0.1 eV.", "A label such as Ga1 counts that element's sites, in the structure's order.", "The formation energy is relative to tetragonal In and α-Ga.", "Our list of phases has no other structure of this formula, so none was compared."], "values": {"formation_energy_eV_per_atom": 0.134, "energy_above_hull_meV_per_atom": 134, "cohesive_energy_eV_per_atom": 2.63, "band_gap_eV": 0.0, "states_at_fermi_level_per_eV_per_atom": 0.34, "unenhanced_sommerfeld_coefficient_mJ_per_K2_per_mol_of_atoms": 0.81, "density_g_per_cm3": 6.62, "volume_Å3_per_atom": 19.37, "magnetic_order": "none", "dimensions_of_bonding": 3, "is_polar": false, "nearest_neighbours_Å": {"Ga–Ga": 2.77, "In–Ga": 3.0}, "neighbours": {"In": "12 Ga (4 at 3.00, 4 at 3.09 and 4 at 3.10 Å) [cuboctahedron]", "Ga1": "8 Ga (4 at 2.87 and 4 at 3.21 Å) and 4 In at 3.10 Å [cuboctahedron]", "Ga2": "10 Ga at 2.77 to 3.11 Å and 2 In at 3.09 Å [cuboctahedron]", "Ga3": "10 Ga at 2.77 to 3.21 Å and 2 In at 3.00 Å [cuboctahedron]"}, "lowest_mixture_of_other_formulas": [{"formula": "Ga", "share_of_atoms": 0.833}, {"formula": "In", "share_of_atoms": 0.167}], "energy_above_that_mixture_meV_per_atom": 134}, "structure": {"cell": {"a": 4.669, "b": 12.237, "c": 4.068}, "sites": [["In", "2a", 0, 0, 0], ["Ga", "2c", 0.5, 0, 0.5], ["Ga", "4i", 0, 0.3341, 0], ["Ga", "4j", 0, 0.1804, 0.5]], "relaxed_in": "r²SCAN", "before_relaxation": {"source": "a calculated one from the Alexandria database", "space_group": "Cmmm", "cell": {"a": 4.863, "b": 12.286, "c": 4.079}, "sites": [["In", "2a", 0, 0, 0], ["Ga", "2c", 0.5, 0, 0.5], ["Ga", "4i", 0, 0.3335, 0], ["Ga", "4j", 0, 0.1793, 0.5]]}}, "notes_on_the_results": {"notes": ["No moments survive from a start with parallel spins."]}, "run_times": {"relaxation_and_ground_state": ["The learned potential PET-MAD, first guess at the structure, which DFT may not use (6 atoms): 18 s on 4 vCPUs (AMD EPYC).", "r²SCAN single point, 4 runs (6 atoms): from 7 s (80 k-points, spin-polarised) to 13 s (768 k-points) on 4 vCPUs (AMD EPYC), summing to 39 s.", "r²SCAN relaxation (6 atoms, 336 k-points, 11 steps): 28 s on 4 vCPUs (AMD EPYC).", "r²SCAN relaxation (6 atoms, 768 k-points, 10 steps): 15 s on 16 vCPUs (AMD EPYC).", "r²SCAN single point with band energies (6 atoms, 400 k-points, bands at 304 k-points): 6 s on 16 vCPUs (AMD EPYC).", "Together these used 11 vCPU-minutes."]}}